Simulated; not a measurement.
{"property": "hyperfine couplings of a paramagnetic defect, as ESR and ENDOR would see them", "host": "zinc-blende GaP", "formula": "GaP", "defect": "a vacancy of Ga next to an interstitial H", "symbol": "v_Ga–H_i", "charge": -1, "spin_S": "1/2", "method": "Every coupling is calculated by DFT, and not measured, in the plane-wave PAW program VASP 6.6.1 (a patched build), with the tensors as in Szász, Hornos, Marsman and Gali (Phys. Rev. B 88, 075202). Each is under its method's name: the screened hybrid HSE06; DD-PBE0, an unscreened hybrid with a share of 1/ε∞ = 0.107 of exact exchange (with ε∞ from r²SCAN in our DFT code); the meta-GGA r²SCAN; or the GGA PBEsol. With less exact exchange a trapped carrier tends to spread further. The cell has 216 sites, on r²SCAN's lattice from our DFT code, with one mean-value k-point, a cutoff of 400 eV and the PAW files Ga_GW, H and P_GW. The starting structure and the spin came from an earlier search over sites, shapes and spins, in r²SCAN and HSE06 in our DFT code. HSE06 relaxed it at that spin, aiming at forces under 0.05 eV/Å. Each method was then made self-consistent at that one structure and spin, from HSE06's orbitals. To show the one k-point's error, which is probably smaller in the hybrids, PBEsol was also run on a 2×2×2 Monkhorst–Pack mesh. It leaves out the frozen core's polarisation at Ga and P. No quadrupole coupling is given for Ga, as the field gradient there depends too much on the PAW file or on spin–orbit coupling. The calculation is scalar-relativistic, with no spin–orbit coupling, and so has no g shift and no orbital term. It has no vibrations either. Nuclear spins, moments and abundances are from EasySpin's table, after Stone (IAEA INDC(NDS)-0658 and 0650).", "lab_check": "For nuclei other than transition-metal guests' own, the method passed its check against 73 measured couplings of 45 centres: HSE06's median error in a coupling's size was 7%, with 65 within 30%. DD-PBE0's was 7%, r²SCAN's 10% and PBEsol's 19%. HSE06's median error in 16 measured quadrupole couplings' sizes was 8%, and 58 of 71 centres had the point group of their source's model. Signs weren't checked, and many of the measured values were read from abstracts or from others' tables. Another 8 measured centres have no finished calculation.", "known_error": "In tests in HSE06 on a few centres, the largest coupling of the atom with the most spin changed by up to 7% in a cell twice as large (5 centres, in SiC, AlN, Si₃N₄ and HfO₂), by up to 3% with a higher cutoff and finer grids (9 centres), and by under 1% when relaxed further (10). In the first two of those tests, weaker couplings changed by up to 11% and 6%. All of those were at the Γ point. For five more centres in smaller cells of InGaZnO₄, In₂O₃ and ZnO, three of them at a mean-value point, the higher cutoff and finer grids changed none by over 4%. In narrower gaps the spin reaches further, and the errors are larger: for Se⁺ in Si, in PBEsol, 512 sites on a mesh changed the nearest Si's coupling by about 20%, and a weaker one by over a factor of two. Each PAW file was tested on a few small radicals or free ions, against all-electron X2C in PySCF in the same functional, with the coupling's operator by our own code. Each isotope below has VASP's error in a for the worst test with s-like spin, and for the worst with pure p or d spin, whose a comes from polarisation alone, where there was such a test. Those errors are percentages of the all-electron HSE06 value, and a positive one lies on the side away from zero. With p or d spin, much of r²SCAN's and PBEsol's difference from HSE06 in a is this error in the core's treatment, so b and the atoms' spins compare the functionals more fairly. The field gradients weren't tested in that way. Quadrupole couplings of B, Zn, Ga, Ge and In may be somewhat off. Searching 61 defects again, with three times the random moves, found a lower state at 7 of their 183 stable charges (4%).", "definitions": "Couplings are for H = S·A·I, with the state's whole spin S, and include the sign of the isotope's magnetic moment. The isotropic part a is the contact term. The axial part b is half of the dipolar principal value of largest size, so an axial tensor has a + 2b along its axis and a − b across it. At g = 2, 28.0 MHz splits a line by 1 mT. Vzz is the electric field gradient's principal value of largest size, and η is |Vxx − Vyy|/|Vzz|. In the methods other than HSE06, b and Vzz are from the principal values whose axes lie nearest to HSE06's. An atom's spin is the net spin, in electrons, of all the space that is nearer to it than to any other atom, so a vacancy's is shared among its neighbours. The parts by angular momentum are those within its PAW sphere, which misses much of a diffuse orbital and can take in some of a neighbour's. Places are in Å from the defect's middle. They and the axes are in the Cartesian frame of the primitive cell below. A small v is a vacancy.", "structure_in_HSE06": {"in_words": "One H lies between the sites, with 1 P at 1.42 Å. A 4-fold site of Ga is empty, 1.09 Å from the H.", "atoms_as_element_x_y_z_spin": ["H 0.32 0.33 0.30 0.02", "P 1.13 1.12 1.15 0.00", "P -1.58 0.90 -1.51 0.05", "P 0.91 -1.61 -1.51 0.05", "P -1.70 -1.73 1.06 0.60", "Ga 2.43 2.43 -0.32 0.00", "Ga -0.34 2.44 2.44 0.00", "Ga 2.44 -0.35 2.44 0.00"]}, "spin_on_all_atoms_by_element": {"HSE06": {"Ga": 0.07, "H": 0.02, "P": 0.91}, "DD-PBE0": {"Ga": 0.09, "H": 0.02, "P": 0.89}, "r²SCAN": {"Ga": 0.07, "H": 0.02, "P": 0.91}, "PBEsol": {"Ga": 0.11, "H": 0.02, "P": 0.87}, "PBEsol on the mesh": {"Ga": 0.12, "H": 0.02, "P": 0.87}}, "isotopes": {"¹H": {"I": "1/2", "γ/2π_MHz/T": 42.577, "natural_abundance_percent": 99.9885, "tests_on_radicals": {"with s-like spin": {"all_electron_a_in_HSE06_MHz": 1440, "VASP's_error_percent": {"HSE06": 0, "r²SCAN": 1, "PBEsol": 0}}}}, "³¹P": {"I": "1/2", "γ/2π_MHz/T": 17.251, "natural_abundance_percent": 100.0, "tests_on_radicals": {"with s-like spin": {"all_electron_a_in_HSE06_MHz": 1159, "VASP's_error_percent": {"HSE06": 2, "r²SCAN": -4, "PBEsol": 3}}, "with pure p spin": {"all_electron_a_in_HSE06_MHz": 131, "VASP's_error_percent": {"HSE06": 14, "r²SCAN": -21, "PBEsol": 31}}, "VASP's_error_in_b_in_HSE06_percent": -1}}, "⁶⁹Ga": {"I": "3/2", "γ/2π_MHz/T": 10.248, "Q_barn": 0.171, "natural_abundance_percent": 60.108, "tests_on_radicals": {"with s-like spin": {"all_electron_a_in_HSE06_MHz": 1783, "VASP's_error_percent": {"HSE06": 1, "r²SCAN": -4, "PBEsol": 1}}, "with pure p spin": {"all_electron_a_in_HSE06_MHz": -310, "VASP's_error_percent": {"HSE06": 6, "r²SCAN": 39, "PBEsol": 2}}, "VASP's_error_in_b_in_HSE06_percent": 3}}}, "about_the_shells": "No symmetry was imposed on the runs. The approximate point group has those of the crystal's operations that keep the nearby atoms within 0.07 Å (0.2 Å in a flexible network, if its bonds match), and the main spins and their couplings within 15%, in HSE06 or on a mesh if one was run. Spins and tensors are averaged over it, since the supercell and its k-point often have less symmetry than the defect. Where they split like nuclei by more than that, the group found is too low. A shell is the nuclei of one element that lie about as far from the defect's middle and whose principal values match within about 5% of the largest, by symmetry or by chance. Its values are their mean, and its place, neighbours and axis are those of one of them. Only the defect's own atoms, those with the most spin and the most strongly coupled are given, and none that lies nearly as close to the defect's image in the next cell. The values are for one frozen structure, whose spin can be gathered on fewer atoms than ESR finds. A real centre that hops or tunnels between like distortions shows their average, and one on another of the host's sites may differ.", "approximate_point_group": "Cs", "shells": [{"nucleus": "¹H", "count": 1, "role": "the defect's own", "place_Å": "0.32 0.33 0.30", "from_the_nearest_atom_with_the_most_spin_Å": 2.98, "neighbours": "1 P at 1.42 Å", "spin_on_each_atom": {"HSE06": 0.02, "DD-PBE0": 0.018, "r²SCAN": 0.018, "PBEsol": 0.017, "PBEsol on the mesh": 0.018}, "isotropic_a_MHz": {"HSE06": 0.95, "DD-PBE0": 0.49, "r²SCAN": 1.05, "PBEsol": 0.09, "PBEsol on the mesh": -0.04}, "axial_b_MHz": {"HSE06": 2.49, "DD-PBE0": 2.08, "r²SCAN": 2.13, "PBEsol": 1.61, "PBEsol on the mesh": 1.65}, "principal_values_in_HSE06_MHz": [5.93, -1.87, -1.2], "axis_of_b_in_HSE06": "0.69 0.69 -0.21"}, {"nucleus": "³¹P", "count": 1, "role": "the one with the most spin in HSE06", "place_Å": "-1.70 -1.73 1.06", "neighbours": "3 Ga at 2.35 to 2.36 Å", "spin_on_each_atom": {"HSE06": 0.599, "DD-PBE0": 0.521, "r²SCAN": 0.537, "PBEsol": 0.415, "PBEsol on the mesh": 0.426}, "spin_in_its_sphere_in_HSE06": {"s": 0.025, "p": 0.322, "d": -0.001}, "isotropic_a_MHz": {"HSE06": 393, "DD-PBE0": 323, "r²SCAN": 440, "PBEsol": 291, "PBEsol on the mesh": 301}, "axial_b_MHz": {"HSE06": 208, "DD-PBE0": 183, "r²SCAN": 185, "PBEsol": 144, "PBEsol on the mesh": 148}, "principal_values_in_HSE06_MHz": [809, 185, 184], "axis_of_b_in_HSE06": "-0.57 -0.57 0.60"}, {"nucleus": "³¹P", "count": 2, "place_Å": "0.91 -1.61 -1.51", "from_the_nearest_atom_with_the_most_spin_Å": 3.67, "neighbours": "3 Ga at 2.32 to 2.34 Å", "spin_on_each_atom": {"HSE06": 0.048, "DD-PBE0": 0.057, "r²SCAN": 0.058, "PBEsol": 0.062, "PBEsol on the mesh": 0.064}, "spin_in_its_sphere_in_HSE06": {"s": 0.005, "p": 0.025}, "isotropic_a_MHz": {"HSE06": 105, "DD-PBE0": 102, "r²SCAN": 119, "PBEsol": 100.0, "PBEsol on the mesh": 106}, "axial_b_MHz": {"HSE06": 16.4, "DD-PBE0": 19.4, "r²SCAN": 19.0, "PBEsol": 20.5, "PBEsol on the mesh": 20.9}, "principal_values_in_HSE06_MHz": [138, 89.0, 87.7], "axis_of_b_in_HSE06": "-0.65 0.29 0.70"}, {"nucleus": "³¹P", "count": 2, "place_Å": "-4.39 -1.68 3.77", "from_the_nearest_atom_with_the_most_spin_Å": 3.82, "neighbours": "4 Ga at 2.36 to 2.38 Å", "spin_on_each_atom": {"HSE06": 0.044, "DD-PBE0": 0.045, "r²SCAN": 0.045, "PBEsol": 0.043, "PBEsol on the mesh": 0.043}, "spin_in_its_sphere_in_HSE06": {"s": 0.003, "p": 0.026}, "isotropic_a_MHz": {"HSE06": 41.8, "DD-PBE0": 35.8, "r²SCAN": 48.4, "PBEsol": 34.9, "PBEsol on the mesh": 37.3}, "axial_b_MHz": {"HSE06": 17.7, "DD-PBE0": 17.9, "r²SCAN": 17.8, "PBEsol": 17.0, "PBEsol on the mesh": 16.8}, "principal_values_in_HSE06_MHz": [77.2, 24.5, 23.6], "axis_of_b_in_HSE06": "-0.65 -0.39 0.65"}, {"nucleus": "³¹P", "count": 1, "place_Å": "-4.40 -4.41 1.05", "from_the_nearest_atom_with_the_most_spin_Å": 3.8, "neighbours": "4 Ga at 2.36 to 2.38 Å", "spin_on_each_atom": {"HSE06": 0.039, "DD-PBE0": 0.039, "r²SCAN": 0.04, "PBEsol": 0.038, "PBEsol on the mesh": 0.038}, "spin_in_its_sphere_in_HSE06": {"s": 0.002, "p": 0.024}, "isotropic_a_MHz": {"HSE06": 34.3, "DD-PBE0": 29.0, "r²SCAN": 39.9, "PBEsol": 28.5, "PBEsol on the mesh": 30.8}, "axial_b_MHz": {"HSE06": 16.0, "DD-PBE0": 16.1, "r²SCAN": 16.0, "PBEsol": 15.4, "PBEsol on the mesh": 14.8}, "principal_values_in_HSE06_MHz": [66.2, 18.7, 17.9], "axis_of_b_in_HSE06": "0.65 0.65 -0.39"}, {"nucleus": "⁶⁹Ga", "count": 1, "place_Å": "-3.04 -3.05 -0.34", "from_the_nearest_atom_with_the_most_spin_Å": 2.35, "neighbours": "4 P at 2.35 to 2.38 Å", "spin_on_each_atom": {"HSE06": 0.005, "DD-PBE0": 0.005, "r²SCAN": 0.002, "PBEsol": 0.007, "PBEsol on the mesh": 0.007}, "spin_in_its_sphere_in_HSE06": {"s": -0.004, "p": -0.006, "d": 0.01}, "isotropic_a_MHz": {"HSE06": -54.0, "DD-PBE0": -44.7, "r²SCAN": -46.0, "PBEsol": -31.3, "PBEsol on the mesh": -31.7}, "axial_b_MHz": {"HSE06": -1.46, "DD-PBE0": -1.32, "r²SCAN": -1.49, "PBEsol": -1.04, "PBEsol on the mesh": -1.01}, "principal_values_in_HSE06_MHz": [-56.9, -53.6, -51.5], "axis_of_b_in_HSE06": "-0.25 -0.25 0.93"}, {"nucleus": "⁶⁹Ga", "count": 2, "place_Å": "-0.29 -3.06 2.40", "from_the_nearest_atom_with_the_most_spin_Å": 2.35, "neighbours": "4 P at 2.35 to 2.38 Å", "spin_on_each_atom": {"HSE06": 0.012, "DD-PBE0": 0.012, "r²SCAN": 0.009, "PBEsol": 0.013, "PBEsol on the mesh": 0.014}, "spin_in_its_sphere_in_HSE06": {"s": -0.003, "d": 0.011}, "isotropic_a_MHz": {"HSE06": -42.6, "DD-PBE0": -33.6, "r²SCAN": -35.7, "PBEsol": -20.0, "PBEsol on the mesh": -20.6}, "axial_b_MHz": {"HSE06": 3.45, "DD-PBE0": 3.33, "r²SCAN": 2.79, "PBEsol": 3.02, "PBEsol on the mesh": 3.17}, "principal_values_in_HSE06_MHz": [-47.7, -44.3, -35.7], "axis_of_b_in_HSE06": "0.58 -0.56 0.59"}, {"nucleus": "⁶⁹Ga", "count": 2, "place_Å": "2.31 -0.40 -2.94", "from_the_nearest_atom_with_the_most_spin_Å": 5.83, "neighbours": "4 P at 2.34 to 2.39 Å", "spin_on_each_atom": {"HSE06": 0.013, "DD-PBE0": 0.014, "r²SCAN": 0.014, "PBEsol": 0.014, "PBEsol on the mesh": 0.015}, "spin_in_its_sphere_in_HSE06": {"s": 0.002, "p": 0.009, "d": 0.002}, "isotropic_a_MHz": {"HSE06": 32.0, "DD-PBE0": 30.5, "r²SCAN": 31.6, "PBEsol": 29.2, "PBEsol on the mesh": 35.2}, "axial_b_MHz": {"HSE06": 4.32, "DD-PBE0": 4.7, "r²SCAN": 4.79, "PBEsol": 4.75, "PBEsol on the mesh": 4.75}, "principal_values_in_HSE06_MHz": [40.7, 27.9, 27.4], "axis_of_b_in_HSE06": "0.54 0.65 -0.54"}], "agreement_between_methods": {"about": "Each is against HSE06. The overlap is 1 − Σ|s − s′|/Σ(|s| + |s′|) over all atoms, and is 1 where their spins are the same. The counts and the mean are over the shells above that have a principal value of 5 MHz or more in HSE06, and the mean is of the changes' sizes, in the principal value whose axis lies nearest to that of HSE06's largest.", "DD-PBE0": {"overlap_of_the_atoms'_spins": 0.92, "shells_with_the_same_sign_of_a": "8 of 8", "same_strongest_shell": true, "mean_change_in_the_largest_principal_value_percent": 12}, "r²SCAN": {"overlap_of_the_atoms'_spins": 0.93, "shells_with_the_same_sign_of_a": "8 of 8", "same_strongest_shell": true, "mean_change_in_the_largest_principal_value_percent": 9}, "PBEsol": {"overlap_of_the_atoms'_spins": 0.82, "shells_with_the_same_sign_of_a": "8 of 8", "same_strongest_shell": true, "mean_change_in_the_largest_principal_value_percent": 24}}, "host_crystal": {"space_group": "F-43m", "primitive_cell_Å": ["2.7260 -2.7260 0.0000", "-2.7260 0.0000 -2.7260", "2.7260 2.7260 0.0000"], "supercell_matrix": [[-3, -6, -3], [-3, 0, 3], [-3, 0, -3]], "nearest_image_Å": 16.4}, "run_times": ["a rough start in PBEsol or PBEsol+U, an HSE06 relaxation, and the couplings in HSE06 and then in the three other methods, and in PBEsol on a mesh, in VASP (216 atoms): 4,196 s on 32 vCPUs (Intel Xeon)."]}